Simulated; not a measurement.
{"formula": "Nb3MnIr4", "space_group": "Pmma", "property": "electric field gradients and quadrupole couplings", "method": {"name": "r²SCAN", "program": "dft", "known_error": "These runs use the DFT code's usual PAW data, as the ground state did."}, "notes": ["The gradients are for atoms at rest. Vzz is the tensor's principal value of largest size. A coupling is the size of eQVzz/h, for the isotope's tabulated quadrupole moment Q (Stone, IAEA, INDC(NDS)-0833, 2021). A site's number counts its element's sites in the structure's order.", "Spin–orbit coupling is left out, which can move the gradients at and beside Ir. In our tests it moved some heavy elements' by next to nothing, and Bi's in Bi₂Se₃ by over half.", "The gradients are those of the magnetic state, whose order, uneven filling of the orbitals or slight distortion can give a site a gradient or an asymmetry that the structure's symmetry forbids. Where it makes a site's atoms differ, the largest is given. An NQR line leaves out the hyperfine field of that order, which would split it.", "The remaining notes are on the crystal's structure and ground state.", "r²SCAN can give a metal moments that are too large, or that the real one lacks, and can choose the wrong order."], "caution": "Some of these results are doubtful; see the notes after them.", "values": {"sites": {"Nb1": {"Vzz_1e21_V_per_m2": 3.6, "asymmetry": 0.45, "isotope": "93Nb", "quadrupole_coupling_size_MHz": 27.8, "highest_NQR_line_MHz": 4.56}, "Nb2": {"Vzz_1e21_V_per_m2": -0.46, "asymmetry": 0.55, "isotope": "93Nb", "quadrupole_coupling_size_MHz": 3.53, "highest_NQR_line_MHz": 0.574}, "Nb3": {"Vzz_1e21_V_per_m2": 2.82, "asymmetry": 0.42, "isotope": "93Nb", "quadrupole_coupling_size_MHz": 21.9, "highest_NQR_line_MHz": 3.59}, "Mn": {"Vzz_1e21_V_per_m2": -1.55, "asymmetry": 0.42, "isotope": "55Mn", "quadrupole_coupling_size_MHz": 12.4, "highest_NQR_line_MHz": 3.6}, "Ir1": {"Vzz_1e21_V_per_m2": 8.34, "asymmetry": 0.63, "Vzz_axis": "at 36° to its shortest bond (to Nb)", "isotope": "191Ir", "quadrupole_coupling_size_MHz": 165, "highest_NQR_line_MHz": 87.6}, "Ir2": {"Vzz_1e21_V_per_m2": 5.23, "asymmetry": 0.59, "Vzz_axis": "towards a neighbouring Nb", "isotope": "191Ir", "quadrupole_coupling_size_MHz": 103, "highest_NQR_line_MHz": 54.5}}}, "structure": {"cell": {"a": 9.056, "b": 5.692, "c": 4.785}, "sites": [["Nb", "2a", 0, 0, 0], ["Nb", "2e", 0.25, 0, 0.3778], ["Nb", "2f", 0.25, 0.5, 0.3545], ["Mn", "2b", 0, 0.5, 0], ["Ir", "4h", 0, 0.2545, 0.5], ["Ir", "4k", 0.25, 0.2581, 0.8654]], "relaxed_in": "r²SCAN", "starting_structure": "a calculated one from the Alexandria database"}, "ground_state": {"method": "r²SCAN", "program": "dft", "energy_above_hull_meV_per_atom": 30, "magnetic_order": "antiferromagnetic"}, "notes_on_the_results": {"notes": ["At Ir1, a coarser mesh of k-points changes the gradient by 6%.", "At Ir2, a coarser mesh of k-points changes the gradient by 7%.", "By Löwdin's projections in the DFT code, Ir1's d orbitals hold 7.97 electrons, and dxy + dx²−y² − (dxz + dyz)/2 − dz² is −0.02, with z along the axis of Vzz; Ir2's d orbitals hold 7.94 electrons, and dxy + dx²−y² − (dxz + dyz)/2 − dz² is +0.03, with z along the axis of Vzz. These counts move charge from anions to cations, so they compare only between sites with like neighbours, and to about 0.03 electron. A positive imbalance makes Vzz more positive, but uneven p orbitals, which aren't counted, often outweigh it.", "The gradient at Ir1 and Ir2 is less sure than the known error says.", "At Nb1, Nb2, Nb3 and Mn, a coarser mesh of k-points may change the gradient by up to a quarter, or by 0.04 × 10²¹ V/m² where it is small."]}, "run_times": {"this_property": ["r²SCAN single point with electric field gradients (32 atoms, 224 k-points, spin-polarised): 6.4 min on 16 vCPUs (Intel Xeon).", "r²SCAN single point with electric field gradients on a coarser k-mesh as a check (32 atoms, 120 k-points, spin-polarised): 81 s on 16 vCPUs (Intel Xeon).", "r²SCAN single point (32 atoms, 180 k-points, spin-polarised): 3.8 min on 16 vCPUs (Intel Xeon).", "Together these used 3.1 vCPU-hours."]}}